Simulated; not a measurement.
{"formula": "AgInZrSe3", "space_group": "P2_1/m", "property": "spin–orbit splittings at the band edges", "method": {"name": "r²SCAN with spin–orbit coupling", "program": "dft", "known_error": "In our tests on 11 semiconductors with no atom heavier than tellurium, r²SCAN's split-off energies were typically 5% under the measured ones (in Carrier and Wei, arXiv:cond-mat/0403409), while its gaps are usually too narrow, and its spin splittings have had only one test against measurement (Sakano et al., arXiv:1205.3005)."}, "notes": ["The bands, and so the gap, were made self-consistent with spin–orbit coupling, with no atom moved.", "The crystal has an inversion, which with time reversal keeps every level twofold, so no band's spins are split.", "Coordinates of k are in the reciprocal axes of the conventional cell.", "The remaining notes are on the crystal's structure and ground state.", "r²SCAN+rVV10 puts Cu's and Ag's filled d levels too high, so such a compound's gap is typically 0.6 to 1.1 eV too narrow, and can close."], "structure": {"cell": {"a": 8.455, "b": 3.914, "c": 9.427, "beta": 107}, "sites": [["Ag", "2e", 0.0712, 0.25, 0.1065], ["In", "2e", 0.2279, 0.25, 0.7668], ["Zr", "2e", 0.6863, 0.25, 0.6592], ["Se", "2e", 0.1137, 0.25, 0.3895], ["Se", "2e", 0.5451, 0.25, 0.3543], ["Se", "2e", 0.7366, 0.25, 0.9509]], "relaxed_in": "r²SCAN+rVV10", "starting_structure": "a calculated one from the Alexandria database"}, "values": {"r²SCAN_gap_without_the_coupling_eV": 0.49, "r²SCAN_gap_with_the_coupling_eV": 0.47, "valence_top_at": "zone-boundary point k = (0.5, 0, −0.5)", "conduction_bottom_at": "near k = (0.23, 0, −0.42)", "valence_spin_splitting_meV": 0, "valence_spin_splitting_coefficient_α_eV_Å": 0, "conduction_spin_splitting_meV": 0, "conduction_spin_splitting_coefficient_α_eV_Å": 0}, "ground_state": {"method": "r²SCAN+rVV10", "program": "dft", "energy_above_hull_meV_per_atom": 110, "magnetic_order": "none"}, "notes_on_the_results": {"notes": ["Without the coupling, neither edge is a threefold level that lies clear of the other bands, so no split-off energy is given."]}, "run_times": {"this_property": ["r²SCAN single point, 2 runs (12 atoms): 13 s (36 k-points) and 26 s (140 k-points) on 4 vCPUs (AMD EPYC).", "r²SCAN single point with band energies (12 atoms, 80 k-points, bands at 139 k-points): 20 s on 16 vCPUs (AMD EPYC).", "r²SCAN single point with band energies (12 atoms, 80 k-points, bands at 33 k-points): 28 s on 4 vCPUs (AMD EPYC).", "r²SCAN+SOC single point with band energies (12 atoms, 48 k-points, with a search for the band edges over many further k-points): 12 s on 16 vCPUs (AMD EPYC).", "Together these used 13 vCPU-minutes."]}}